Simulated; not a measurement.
{"formula": "Ca2NiAl4Ge2", "space_group": "I4/mmm", "property": "phonon-limited electrical resistivity", "method": {"name": "An attempt at harmonic phonons and their coupling to the electrons by linear response in r²SCAN, without spin–orbit coupling, and then at the Boltzmann equation, whose result our own script scales to the converged plasma energy", "program": "dft"}, "notes": ["The DFT code relaxed the crystal again in r²SCAN, where its volume is the same. Linear response gave its harmonic phonons and their coupling to the electrons, on a mesh that stands for a supercell 12 Å wide. The electrons' smearing of 0.4 eV, with which the phonons were calculated, can hide a weak charge-density wave. For the sums over the Fermi surface, the phonons and their coupling were interpolated onto a much denser mesh."], "caution": "Some of these results are doubtful; see the notes after them.", "structure": {"cell": {"a": 4.144, "c": 19.832}, "sites": [["Ca", "4e", 0, 0, 0.1865], ["Ni", "2a", 0, 0, 0], ["Al", "8g", 0, 0.5, 0.0657], ["Ge", "4e", 0, 0, 0.3467]], "relaxed_in": "r²SCAN", "starting_structure": "a calculated one, made by putting other elements into a structure from the Materials Project or the Crystallography Open Database and relaxing it with the learned potential PET-OMat"}, "values": {"resistivity_300K_microohm_cm": null}, "ground_state": {"method": "r²SCAN", "program": "dft", "energy_above_hull_meV_per_atom": 0, "magnetic_order": "none"}, "notes_on_the_results": {"notes": ["No value is given. Its Fermi surface has features that are too fine for the mesh. There were 2 runs, in which the phonons' mesh, the k-points and the Fermi surface's mesh stood for supercells of the following widths. At 12, 37 and 99 Å, the Fermi surface wasn't well resolved, and λ was 0.38. At 12, 37 and 149 Å, the same happened. No larger mesh was tried, by our limits on a calculation's memory and time.", "The run's numbers follow all the same. They may be far off.", "By the Boltzmann equation, phonons give a perfect crystal 78.4 μΩ cm at 300 K, as the inverse of its mean conductivity. It is 62.3 in the plane of a and b, and 162 along c.", "Carriers, in r²SCAN: a plasma energy of 2.26 eV, 0.43 states per eV per atom at the Fermi level, and a root mean square speed of 0.29 × 10⁶ m/s. The plasma energy is a root mean square over directions. It is 2.55 in the plane of a and b, and 1.54 along c. The density of states is averaged over much less than 0.1 eV, and a mean over that range differs from it.", "Scattering: λ = 0.38, and λ_tr = 0.50 with each collision counted by how much it turns the current. Half of λ_tr comes from phonons under 16.8 meV. The lifetime, by Drude's formula, is 12.2 fs.", "In μΩ cm, the resistivity is 1207 λ_tr over the square of the plasma energy in eV, times 0.94 for how fully 300 K excites the phonons, and times 0.70 for the rest: the current favours the states that scatter least, and the bands change within kT of the Fermi level. With only the temperature and the phonons' excitation changed, as in Ziman's formula, it rises by 0.370% per K at 300 K, and falls to 11.3 μΩ cm at 77 K, where that formula errs high. Half of the resistivity at 77 K comes from phonons under 15.1 meV.", "The mean free path, weighted by the current, is 6.55 nm. A square wire 8 nm wide along a, the best of three directions at right angles, would have 94.5 μΩ cm, if its walls scatter every electron diffusely. Wires in other directions may differ: in our two tests on cubic metals, they gave up to 7% more in NiAl, and about twice as much in ReO₃.", "By Drude's formula, the resistivity is scaled from the plasma energy on the Fermi surface's mesh to the converged one. The mean free path isn't scaled, and its change with the mesh isn't given. With an eighth of the points on the mesh for the Fermi surface, the resistivity comes out within 1%, and the wire's differs by under 1%. The density of states on the mesh for the Fermi surface is 16% above the converged one, so λ is probably about as much too high. The figure that is given for the states at the Fermi level is the converged one, and not the mesh's. These numbers are from the run at 12, 37 and 149 Å. The phonons were calculated directly at none of the wavevectors that would double the primitive cell, so an instability there could be missed.", "The Fermi level lies on a narrow peak, where the density of states is 73% above its mean over about 0.2 eV either way. The smeared phonons don't feel that peak, and scattering would wash it out, so λ may be too high."], "on_the_method": {"known_error": "In our tests it gave 0.35 to 1.6 times the measured resistivities of 37 compounds, and typically 0.85 times. Those runs had passed the checks that this one failed."}}, "run_times": {"this_property": ["r²SCAN single point, 2 runs (9 atoms): 7 s (64 k-points) and 12 s (576 k-points) on 4 vCPUs (Intel Xeon).", "r²SCAN relaxation (9 atoms, 243 k-points, 2 steps): 9 s on 4 vCPUs (Intel Xeon).", "r²SCAN DFPT electron–phonon coupling with its ground state, Boltzmann resistivity and Eliashberg equations, 2 runs (9 atoms, 243 k-points, 9-point q-mesh): 19 min (4,608-point fine k- and q-mesh) and 24 min (15,552-point fine k- and q-mesh) on 60 vCPUs (Intel Xeon).", "Together these used 43 vCPU-hours."]}}